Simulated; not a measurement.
{"material": "amorphous SiO₂/largely crystalline HfO₂ with an oxide layer of 50% Eu and 50% Rb", "family": "dipole layers between amorphous silica and largely crystalline hafnia", "design": {"dopant": "Eu", "codopant": "Rb", "share": 50}, "added_cations_1e14_per_cm2": {"Eu": 3.63, "Rb": 3.63}, "method": "Learned potentials made this structure. NEP89 quenched the two films, and PET-MAD relaxed them, and then, with every mass set to 25 u, melted the middle of the stack at 5000 K, held it at 3200 K for 4.5 ps, cooled it to 1400 K in 9 ps and then to 100 K, and relaxed it. r²SCAN in VASP at 420 eV (PAW, Γ point, dipole correction) then relaxed it for up to 12 steps, towards 0.12 eV/Å. Atoms tagged 0 stayed where the potentials put them, and those tagged 2 moved as one body. A threshold shift is the vacuum step of a blank, which is the same stack with a layer of HfO₂, less this stack's. The learned potential is poor for open 4f shells, so it melted Y in place of Eu, and only the DFT relaxation tells the two apart. There Eu is trivalent, with its 4f electrons held in the core, so their levels are left out of the gap. Our DFT code has no PAW file of Eu, Gd or Yb with 4f in the core, so VASP calculated these cells. The undoped ones are our DFT code's.", "check_against_measurements": "This method missed its check: for six elements, differences between mean shifts were 0.32 V off, where 0.25 was allowed and predicting no change gives 0.44. That supports a large change's direction, and not its size. The other quantities are unchecked. No measured shift was compared for Eu. No measured shift was compared for Rb.", "limits": "There is no silicon channel, gate metal or fixed charge, and the layer was put at the interface by hand. The potentials have no explicit long-range electrostatics. PET-MAD's energies favour large dipoles more than r²SCAN's do, so it probably exaggerates differences between layers. The slab's free faces can set its gap. The melt's height is fixed by an assumed volume for each oxide, which the added thickness mostly repeats.", "note": "This is one small glass. Its step scatters from glass to glass by 0.6 to 1.2 V, depending on the layer, so only the mean of many is a prediction. A state's shares are of its weight inside VASP's PAW spheres, and another division would give other shares.", "zero_of_the_shifts": "The blank only adds HfO₂ to HfO₂, which should shift nothing, yet its vacuum step lies 0.26 ± 0.05 V from that of the stack with no layer, for an unknown cause. So the zero of these shifts is unsure by about that much, and those from the blank were mostly more negative than the measured ones.", "threshold_shift_of_all_cells_V": {"mean": -1.35, "standard_error": 0.097, "cells": 124, "mean_from_the_stack_with_no_layer": -1.085}, "r2SCAN": {"vacuum_step_hafnia_less_silica_eV": -0.845, "slab_gap_eV": 3.973, "highest_filled_state_shares": {"O": 0.87, "Si": 0.0, "Hf": 0.01, "Eu": 0.1, "Rb": 0.01}, "lowest_empty_state_shares": {"O": 0.15, "Si": 0.0, "Hf": 0.85, "Eu": 0.0, "Rb": 0.0}, "threshold_shift_V": -0.124, "largest_force_left_eV_per_angstrom": 0.17, "dopants": {"Eu": {"effective_coordination_number": 5.31, "oxygen_bond_angstrom": 2.285, "share_of_its_oxygens_on_Si": 0.5, "share_of_its_oxygens_on_Hf": 0.6}, "Rb": {"effective_coordination_number": 6.35, "oxygen_bond_angstrom": 3.027, "share_of_its_oxygens_on_Si": 0.62, "share_of_its_oxygens_on_Hf": 0.46}}, "Si_O_Si_bridges": 43, "oxygens_on_one_Si": 10, "O_O_bonds": 0}, "structure_from_the_learned_potentials": {"cell_angstrom": [10.5, 10.5, 30.0], "elements": "O O O Si O O Si O O Si Si Si O O Si Si O Si O Si O Si Si Si O O Si O Si O O O Si Si O O Si O O Si O O Si O O O O O O O O O O Si O Si Si O O Si O O O O O O O O Si O O O O Hf Hf O O O O O O O O Hf Hf O O Hf O O O Hf O O O O Hf Hf O O O O Hf O Hf O O O Hf O Hf Hf O O O O O Hf Hf Hf O O O Hf Hf O O Hf O Hf O O O Hf O Hf O O O O Hf O Hf O Eu O Eu Rb O O O O Rb O Rb Eu Eu Rb O O", "tags": "0110111100111100010000100000110111010111101111010000110011100111100010102121122122212112121111111122221112222122121112211221221112222211211222111111111111111111", "positions_angstrom": [[9.99, 1.163, 5.653], [6.772, 0.378, 11.35], [2.403, 10.375, 13.944], [6.334, 0.602, 7.443], [10.427, 8.049, 9.523], [6.522, 5.644, 12.38], [7.523, 4.321, 12.26], [0.63, 9.306, 11.625], [8.33, 4.993, 8.145], [7.31, 4.896, 9.409], [0.067, 1.522, 9.444], [3.749, 7.542, 9.597], [8.577, 9.271, 10.708], [0.748, 2.649, 10.358], [10.016, 8.405, 8.033], [2.273, 7.023, 7.263], [2.165, 5.665, 6.365], [6.186, 6.836, 11.321], [5.89, 4.426, 8.729], [10.462, 2.546, 6.442], [2.137, 4.033, 8.434], [7.879, 7.685, 6.219], [2.947, 3.365, 12.886], [8.198, 4.75, 6.528], [9.816, 9.944, 7.532], [5.176, 10.099, 6.891], [4.969, 8.501, 7.113], [7.59, 0.715, 6.424], [6.264, 9.846, 12.538], [7.087, 6.418, 10.018], [8.616, 7.689, 7.657], [3.392, 4.5, 13.924], [10.39, 5.616, 12.1], [9.909, 8.412, 10.988], [2.608, 6.528, 8.788], [7.552, 3.895, 10.645], [9.007, 10.452, 6.208], [1.537, 2.775, 13.408], [2.894, 3.785, 11.236], [7.845, 0.12, 10.178], [2.645, 0.539, 11.415], [3.49, 7.952, 6.668], [4.621, 10.126, 17.142], [9.668, 7.088, 11.833], [9.072, 1.192, 10.032], [4.649, 9.969, 12.691], [8.546, 9.016, 5.456], [9.112, 4.659, 12.439], [6.987, 0.029, 8.808], [0.841, 7.789, 7.312], [8.214, 6.169, 5.686], [1.482, 3.083, 6.081], [6.464, 8.264, 12.069], [3.388, 0.493, 12.86], [6.249, 7.796, 6.375], [5.566, 3.624, 7.33], [1.693, 3.972, 10.116], [6.93, 10.415, 13.888], [1.027, 0.202, 9.444], [2.477, 4.132, 6.849], [10.492, 2.224, 8.025], [7.059, 3.173, 13.258], [2.804, 8.737, 10.178], [4.582, 6.854, 10.828], [0.817, 5.741, 13.373], [5.664, 2.043, 7.643], [4.088, 3.887, 6.702], [4.992, 8.235, 8.702], [1.8, 9.927, 10.642], [6.736, 4.058, 6.282], [0.718, 5.181, 10.706], [9.41, 3.754, 6.098], [3.599, 0.437, 22.53], [8.88, 0.439, 20.45], [2.187, 5.693, 23.015], [1.342, 2.33, 16.702], [2.397, 7.358, 18.853], [8.808, 2.195, 24.495], [8.81, 9.191, 24.496], [2.84, 5.704, 20.918], [1.072, 0.444, 22.73], [6.323, 3.945, 22.73], [0.75, 9.194, 24.542], [6.664, 5.714, 19.01], [10.103, 0.443, 24.122], [7.767, 3.874, 18.951], [0.486, 9.699, 16.935], [2.188, 9.193, 23.016], [5.235, 7.138, 19.305], [8.808, 5.695, 24.497], [10.185, 9.401, 20.062], [9.138, 3.916, 20.385], [5.167, 4.343, 19.205], [7.557, 0.294, 18.963], [7.698, 5.685, 20.817], [4.02, 2.008, 13.111], [3.62, 7.573, 20.439], [8.404, 3.972, 16.881], [8.851, 7.438, 22.538], [3.558, 9.191, 24.488], [8.851, 0.439, 22.539], [0.749, 2.194, 24.543], [1.196, 9.073, 18.613], [4.517, 0.72, 15.948], [1.063, 5.735, 18.553], [6.324, 0.446, 22.73], [3.598, 3.941, 22.532], [1.07, 3.943, 22.727], [4.851, 7.443, 24.117], [1.479, 5.707, 16.694], [7.439, 9.194, 23.023], [2.186, 2.194, 23.015], [2.365, 9.197, 20.821], [5.997, 2.194, 24.544], [4.813, 0.449, 18.577], [10.257, 5.637, 20.442], [7.72, 2.195, 20.923], [4.851, 0.442, 24.116], [10.103, 3.943, 24.121], [1.158, 2.422, 18.66], [2.316, 2.226, 20.857], [1.073, 7.443, 22.729], [6.324, 7.445, 22.732], [3.654, 3.828, 20.444], [4.851, 3.943, 24.116], [5.998, 5.693, 24.544], [10.105, 2.052, 19.987], [6.384, 9.084, 19.24], [4.873, 9.32, 20.555], [7.438, 2.195, 23.022], [3.556, 2.192, 24.486], [3.558, 5.695, 24.487], [0.751, 5.692, 24.542], [10.103, 7.443, 24.121], [2.021, 0.558, 18.889], [9.199, 7.476, 20.314], [3.6, 7.439, 22.531], [4.804, 2.094, 20.54], [7.75, 7.566, 18.931], [8.848, 3.942, 22.539], [7.438, 5.694, 23.024], [5.998, 9.196, 24.543], [3.556, 0.484, 20.353], [10.365, 7.393, 18.576], [6.07, 1.814, 14.678], [3.187, 9.355, 17.16], [1.158, 4.284, 15.039], [4.162, 6.558, 16.595], [5.868, 9.089, 17.227], [7.733, 9.145, 20.94], [7.048, 2.526, 16.583], [2.325, 4.012, 18.914], [8.672, 8.102, 16.152], [10.185, 4.033, 18.326], [9.636, 1.72, 12.962], [6.32, 2.188, 18.987], [2.039, 0.391, 15.979], [2.981, 7.332, 13.216], [7.252, 5.584, 17.079], [9.538, 4.026, 15.363]]}, "structure_after_r2SCAN": {"cell_angstrom": [10.5, 10.5, 30.0], "elements": "O O O Si O O Si O O Si Si Si O O Si Si O Si O Si O Si Si Si O O Si O Si O O O Si Si O O Si O O Si O O Si O O O O O O O O O O Si O Si Si O O Si O O O O O O O O Si O O O O Hf Hf O O O O O O O O Hf Hf O O Hf O O O Hf O O O O Hf Hf O O O O Hf O Hf O O O Hf O Hf Hf O O O O O Hf Hf Hf O O O Hf Hf O O Hf O Hf O O O Hf O Hf O O O O Hf O Hf O Eu O Eu Rb O O O O Rb O Rb Eu Eu Rb O O", "tags": "0110111100111100010000100000110111010111101111010000110011100111100010102121122122212112121111111122221112222122121112211221221112222211211222111111111111111111", "positions_angstrom": [[9.99, 1.163, 5.653], [6.8, 0.392, 11.332], [2.46, 10.376, 13.77], [6.334, 0.602, 7.443], [10.446, 8.068, 9.518], [6.572, 5.646, 12.363], [7.602, 4.352, 12.215], [0.66, 9.372, 11.595], [8.33, 4.993, 8.145], [7.31, 4.896, 9.409], [0.089, 1.525, 9.44], [3.757, 7.527, 9.595], [8.598, 9.283, 10.704], [0.778, 2.642, 10.361], [10.016, 8.405, 8.033], [2.273, 7.023, 7.263], [2.165, 5.665, 6.365], [6.2, 6.828, 11.303], [5.89, 4.426, 8.729], [10.462, 2.546, 6.442], [2.137, 4.033, 8.434], [7.879, 7.685, 6.219], [3.08, 3.358, 12.8], [8.198, 4.75, 6.528], [9.816, 9.944, 7.532], [5.176, 10.099, 6.891], [4.969, 8.501, 7.113], [7.59, 0.715, 6.424], [6.327, 9.825, 12.498], [7.093, 6.419, 9.998], [8.616, 7.689, 7.657], [3.56, 4.494, 13.822], [10.458, 5.648, 12.038], [9.946, 8.453, 10.981], [2.608, 6.528, 8.788], [7.596, 3.894, 10.621], [9.007, 10.452, 6.208], [1.703, 2.725, 13.369], [2.946, 3.799, 11.173], [7.868, 0.13, 10.162], [2.76, 0.563, 11.268], [3.49, 7.952, 6.668], [4.739, 10.191, 17.012], [9.734, 7.125, 11.819], [9.095, 1.194, 10.02], [4.718, 9.958, 12.63], [8.546, 9.016, 5.456], [9.177, 4.709, 12.382], [6.987, 0.029, 8.808], [0.841, 7.789, 7.312], [8.214, 6.169, 5.686], [1.482, 3.083, 6.081], [6.502, 8.252, 12.025], [3.476, 0.509, 12.726], [6.249, 7.796, 6.375], [5.566, 3.624, 7.33], [1.716, 3.97, 10.091], [7.03, 10.353, 13.843], [1.047, 0.205, 9.396], [2.477, 4.132, 6.849], [10.492, 2.224, 8.025], [7.183, 3.183, 13.192], [2.803, 8.711, 10.173], [4.594, 6.839, 10.825], [0.934, 5.752, 13.27], [5.664, 2.043, 7.643], [4.088, 3.887, 6.702], [4.992, 8.235, 8.702], [1.839, 9.946, 10.59], [6.736, 4.058, 6.282], [0.736, 5.188, 10.636], [9.41, 3.754, 6.098], [3.869, 0.593, 22.317], [9.113, 0.578, 20.25], [2.456, 5.849, 22.802], [1.574, 2.507, 16.618], [2.615, 7.471, 18.703], [9.077, 2.351, 24.282], [9.079, 9.347, 24.283], [3.068, 5.861, 20.734], [1.341, 0.6, 22.517], [6.592, 4.101, 22.517], [1.02, 9.35, 24.329], [6.913, 5.874, 18.818], [10.373, 0.599, 23.909], [7.996, 4.055, 18.769], [0.612, 9.855, 16.837], [2.458, 9.349, 22.802], [5.49, 7.287, 19.155], [9.078, 5.851, 24.284], [10.412, 9.551, 19.907], [9.367, 4.075, 20.195], [5.395, 4.541, 19.036], [7.792, 0.394, 18.765], [7.937, 5.841, 20.622], [4.148, 2.006, 12.966], [3.86, 7.72, 20.246], [8.588, 4.069, 16.727], [9.121, 7.594, 22.324], [3.827, 9.347, 24.275], [9.121, 0.595, 22.326], [1.019, 2.35, 24.33], [1.427, 9.204, 18.454], [4.591, 0.77, 15.811], [1.278, 5.893, 18.396], [6.593, 0.602, 22.516], [3.868, 4.097, 22.319], [1.34, 4.099, 22.514], [5.121, 7.599, 23.904], [1.654, 5.925, 16.532], [7.709, 9.351, 22.81], [2.456, 2.351, 22.801], [2.606, 9.342, 20.616], [6.267, 2.35, 24.33], [4.989, 0.553, 18.406], [10.477, 5.789, 20.242], [7.961, 2.34, 20.723], [5.12, 0.599, 23.902], [10.373, 4.099, 23.908], [1.398, 2.582, 18.57], [2.524, 2.406, 20.639], [1.342, 7.599, 22.516], [6.594, 7.601, 22.518], [3.883, 4.006, 20.242], [5.121, 4.099, 23.903], [6.268, 5.849, 24.331], [10.31, 2.192, 19.802], [6.605, 9.211, 19.067], [5.097, 9.473, 20.367], [7.708, 2.351, 22.808], [3.826, 2.348, 24.272], [3.828, 5.851, 24.274], [1.021, 5.848, 24.328], [10.373, 7.599, 23.908], [2.218, 0.707, 18.726], [9.427, 7.639, 20.123], [3.87, 7.595, 22.317], [4.975, 2.253, 20.342], [7.981, 7.712, 18.735], [9.118, 4.098, 22.326], [7.708, 5.85, 22.81], [6.267, 9.352, 24.33], [3.771, 0.629, 20.16], [10.594, 7.556, 18.422], [6.198, 1.834, 14.588], [3.303, 9.434, 17.072], [1.34, 4.334, 15.002], [4.416, 6.559, 16.415], [6.008, 9.18, 17.063], [7.961, 9.289, 20.739], [7.199, 2.652, 16.473], [2.552, 4.199, 18.73], [8.841, 8.29, 16.008], [10.408, 4.177, 18.161], [9.756, 1.77, 12.984], [6.537, 2.322, 18.801], [2.151, 0.538, 15.811], [2.98, 7.45, 13.238], [7.478, 5.707, 16.876], [9.69, 3.937, 15.204]]}, "run_times": ["melt and quench of 2 cells with the learned potential PET-MAD, 64 runs (160 atoms): 1,997 to 6,272 s each on 4 vCPUs (AMD EPYC, Intel Xeon).", "r²SCAN relaxation in VASP, 124 runs (160 atoms): 859 to 5,820 s each on 16 vCPUs (AMD EPYC, Intel Xeon).", "HSE06 single point in VASP, 4 runs (160 atoms): 1,174 to 1,704 s each on 16 vCPUs (AMD EPYC).", "r²SCAN relaxation in VASP, with no result as it passed its time limit: 24,004 s on 16 vCPUs (AMD EPYC)."]}